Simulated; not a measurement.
{"formula": "Zr4CuP", "space_group": "P4/mcc", "property": "phonon-limited electrical resistivity", "method": {"name": "Harmonic phonons and their coupling to the electrons by linear response in r²SCAN, without spin–orbit coupling, and then the Boltzmann equation, whose result our own script scales to the converged plasma energy", "program": "dft", "known_error": "In our tests it gave 0.35 to 1.6 times the measured resistivities of 37 compounds, and typically 0.85 times."}, "notes": ["The mesh of phonons stands for a supercell 13 Å wide. The electrons' smearing of 0.4 eV, with which the phonons were calculated, can hide a weak charge-density wave. For the sums over the Fermi surface, the phonons and their coupling were interpolated onto a much denser mesh.", "The resistivity that is given without an axis is the inverse of the conductivity's mean over directions, the mean free path is a mean too, and the plasma energy a root mean square.", "In our tests on 20 superconductors, λ in r²SCAN was typically 1.5 times the value inferred from experiment."], "caution": "Some of these results are doubtful; see the notes after them.", "structure": {"cell": {"a": 6.499, "c": 5.355}, "sites": [["Zr", "8m", 0.1599, 0.3465, 0], ["Cu", "2a", 0, 0, 0.25], ["P", "2c", 0.5, 0.5, 0.25]], "relaxed_in": "r²SCAN", "starting_structure": "a calculated one from the Materials Project"}, "values": {"resistivity_300K_microohm_cm": 65, "resistivity_by_axis_300K_microohm_cm": {"a": 87, "c": 43}, "resistivity_rise_300K_percent_per_K": 0.36, "resistivity_77K_microohm_cm": 10, "resistivity_of_8nm_wire_along_best_of_three_axes_300K_microohm_cm": 52, "current_weighted_mean_free_path_300K_nm": 3.0, "drude_lifetime_300K_fs": 8.1, "electronic_thermal_conductivity_by_wiedemann_franz_300K_W_per_m_K": 11, "plasma_energy_eV": 3.1, "plasma_energy_by_axis_eV": {"a": 2.6, "c": 3.8}, "root_mean_square_fermi_speed_1e6_m_per_s": 0.32, "states_of_both_spins_at_fermi_level_per_eV_per_atom": 0.68, "electron_phonon_coupling_lambda": 0.45, "transport_electron_phonon_coupling": 0.49, "phonon_energy_below_which_half_of_the_transport_coupling_lies_meV": 17, "phonon_energy_below_which_half_of_the_resistivity_at_77K_lies_meV": 15}, "ground_state": {"method": "r²SCAN", "program": "dft", "energy_above_hull_meV_per_atom": 65, "magnetic_order": "none"}, "notes_on_the_results": {"notes": ["The density of states is averaged over much less than 0.1 eV, and a mean over that range differs from it.", "In μΩ cm, the resistivity is 1207 times the transport coupling, λ_tr, over the square of the plasma energy in eV, times 0.96 for how fully 300 K excites the phonons, and times 1.07 for the rest: the current favours the states that scatter least, and the bands change within kT of the Fermi level. The rise with temperature and the value at 77 K are by Ziman's formula, which at 77 K lay 10 to 80% above the full Boltzmann equation in our tests.", "The mean free path is so short that a real crystal's resistivity would begin to saturate, below the value given. The wire is a square one along c, the best of three directions at right angles, whose walls scatter every electron diffusely. Wires in other directions may differ: in our two tests on cubic metals, they gave up to 7% more in NiAl, and about twice as much in ReO₃.", "The mean free path isn't scaled to the converged plasma energy, and its convergence with the mesh for the Fermi surface wasn't checked. With an eighth of the points on the mesh for the Fermi surface, the resistivity comes out within 1%, and the wire's differs by 1%. The full mesh's density of states is within 3% of the converged one. The phonons' own mesh wasn't refined. At q = (0.5, 0, 0) and q = (0.5, 0, 0.5) in the reciprocal axes of the cell that is given, where a distortion would double the primitive cell, the phonons are merely interpolated, so an instability there could be missed."]}, "run_times": {"this_property": ["r²SCAN single point, 2 runs (12 atoms): 9 s (48 k-points) and 25 s (384 k-points) on 4 vCPUs (AMD EPYC).", "r²SCAN relaxation (12 atoms, 160 k-points, 2 steps): 7 s on 16 vCPUs (AMD EPYC).", "r²SCAN DFPT electron–phonon coupling with its ground state, Boltzmann resistivity and Eliashberg equations (12 atoms, 216 k-points, 8-point q-mesh, 4,096-point fine k- and q-mesh): 56 min on 60 vCPUs (Intel Xeon).", "Together these used 56 vCPU-hours."]}}